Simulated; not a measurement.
{"formula": "Na6SrBr8", "space_group": "Fm-3m", "property": "band gap", "method": {"name": "HSE06, without phonons or spin–orbit coupling, but for the values that name the coupling", "program": "dft"}, "notes": ["The change that spin–orbit coupling makes to the gap is from HSE06 made self-consistent with it."], "structure": {"cell": {"a": 11.888}, "sites": [["Na", "24d", 0, 0.25, 0.25], ["Sr", "4a", 0, 0, 0], ["Br", "8c", 0.25, 0.25, 0.25], ["Br", "24e", 0.2525, 0, 0]], "relaxed_in": "r²SCAN+rVV10", "starting_structure": "a calculated one from the Alexandria database"}, "values": {"band_gap_eV": 5.5, "gap_type": "direct", "valence_top_at": "Γ", "conduction_bottom_at": "Γ", "least_direct_gap_eV": 5.5, "band_gap_with_spin_orbit_eV": 5.31, "least_direct_gap_with_spin_orbit_eV": 5.31}, "ground_state": {"method": "r²SCAN+rVV10", "program": "dft", "energy_above_hull_meV_per_atom": 24, "band_gap_eV": 4.98, "magnetic_order": "none"}, "notes_on_the_results": {"on_the_method": {"known_error": "In our tests on ten ionic halides to which it gave 4 to 6 eV, HSE06 was 1.1 to 2.6 eV narrower than the measured band gap."}}, "run_times": {"this_property": ["HSE06 single point with band energies (15 atoms, 16 k-points, bands at 2 k-points): 17 s on 16 vCPUs (Intel Xeon).", "r²SCAN+SOC single point with band energies (15 atoms, 16 k-points, with a search for the band edges over many further k-points): 5 s on 16 vCPUs (AMD EPYC).", "HSE06+SOC single point (15 atoms, 16 k-points): 76 s on 16 vCPUs (Intel Xeon).", "r²SCAN single point, 2 runs (15 atoms): 6 s (5×5×5 k-mesh) and 8 s (3×3×3 k-mesh) on 4 vCPUs.", "r²SCAN single point with band energies, 2 runs (15 atoms, 3×3×3 k-mesh): 7 s (bands at 22 k-points) and 13 s (bands at 2 k-points) on 4 vCPUs.", "Together these used 28 vCPU-minutes."]}}